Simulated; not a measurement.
{"formula": "Hg3AsS4Cl", "space_group": "P6_3mc", "property": "the band gap in LAK, TASK, mTASK or HLE17, semilocal stand-ins for a hybrid", "method": {"name": "a meta-GGA made for gaps, starting from the crystal as relaxed in r²SCAN", "program": "VASP 6.6.1", "settings": {"functional": "mTASK"}, "run_in": "mTASK", "in_general": "Each meta-GGA is self-consistent on the ground state's structure and magnetic order, without spin–orbit coupling. Against measured gaps, our mean signed errors for s–p semiconductors and for insulators over 4.5 eV were: TASK +0.1 and −0.5 eV, mTASK +0.4 and +0.5, LAK −0.2 and −2.4, HLE17 −0.3 and −1.7, and r²SCAN −0.6 and −2.5. All were low for oxides with empty d shells, and TASK averaged −0.7 in oxides and fluorides. VASP gives the levels, and our own scripts find the band edges. Any check in GPAW calls Libxc through a wrapper of our own for LAK and HLE17, and makes some of its PAW files afresh."}, "structure": {"cell": {"a": 7.511, "c": 9.263}, "sites": [["Hg", "6c", 0.4967, 0.5033, 0], ["As", "2a", 0, 0, 0.0166], ["S", "2b", "1/3", "2/3", 0.1349], ["S", "6c", 0.1487, 0.8513, 0.3853], ["Cl", "2b", "1/3", "2/3", 0.7115]], "relaxed_in": "r²SCAN", "starting_structure": "a measured one from the Crystallography Open Database"}, "values": {"band_gap_in_mTASK_in_eV": 2.53, "excess_of_the_least_direct_gap_over_the_band_gap_in_mTASK_in_eV": 0.32}, "notes_on_the_results": {"notes": ["Band gap in mTASK, by VASP, on the structure that r²SCAN gave: 2.53 eV, indirect, from K to Γ. The least direct gap is 2.85 eV, at a point near k = (0.04, 0.02, 0). Here k is in the reciprocal axes of the conventional cell.", "Band gap in r²SCAN itself, by our DFT code in the ground state: 1.75 eV, indirect, from K to a point near k = (0, 0, 0.2)."]}, "run_times": {"this_calculation": ["VASP, mTASK ground state and band-edge search (18 atoms, 3×3×3 k-mesh): 10 min on 16 vCPUs (Intel Xeon)."]}}